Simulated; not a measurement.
{"formula": "Ga7AlSb8", "space_group": "F-43m", "property": "vacancy", "of": {"defect": "Al vacancy", "charge": 0}, "method": {"name": "r²SCAN+rVV10 supercell, relaxed in a fixed cell", "program": "dft", "known_error": "In 25 pure metals the vacancy's energy was 0.3 eV from the measured one on average and up to 1.1 eV off, and five vacancies other than O's in compounds with a gap were 0.2 to 1.1 eV too low; no alloy or metallic compound was checked, and of magnetic compounds only two oxides, whose O vacancies were 0.3 and 0.9 eV too high."}, "notes": ["It is in a supercell of 64 atoms that repeats every 12.2 Å.", "In the compound the chemical potential of Al is at most its element's, and wherever it is lower, the vacancy costs less by as much.", "The search can miss a lower form, in which a neighbouring anion moves into the empty site. Our studies of charges, which also began from that form, put 8 of 47 such vacancies 0.3 to 1.2 eV lower when neutral.", "This functional tends to spread holes that may really be localised, with a distortion and a deep level, and no starting structure was made to localise a single one.", "Only the neutral defect was calculated, though in a crystal with a gap a charged one may cost less.", "The values leave out spin–orbit coupling.", "The remaining notes are on the crystal's structure and ground state.", "Without spin–orbit coupling, a narrow gap in r²SCAN+rVV10 of a compound of Sb, Te, Hg or Tl can be too wide as well as too narrow.", "With spin–orbit coupling a gap in r²SCAN+rVV10 is usually too narrow, so it needn't be nearer the real one than the gap without."], "caution": "Some of these results are doubtful; see the notes after them.", "structure": {"cell": {"a": 12.222}, "sites": [["Ga", "4a", 0, 0, 0], ["Ga", "24g", 0.0002, 0.25, 0.25], ["Al", "4b", 0.5, 0.5, 0.5], ["Sb", "16e", 0.3746, 0.3746, 0.3746], ["Sb", "16e", 0.875, 0.875, 0.875]], "relaxed_in": "r²SCAN+rVV10", "starting_structure": "an ordered model of a disordered alloy, made by putting other elements into a structure from the Materials Project or the Crystallography Open Database and relaxing it with the learned potential PET-OMat"}, "values": {"formation_energy_with_its_atom_put_in_its_element_eV": 2.21, "the_same_with_no_atom_moved_eV": 2.87, "element_as": "fcc Al (space group Fm-3m)", "change_of_net_moment_muB": null}, "ground_state": {"method": "r²SCAN+rVV10", "program": "dft", "energy_above_hull_meV_per_atom": 1, "magnetic_order": "none"}, "notes_on_the_results": {"notes": ["Relaxing moves the nearest atoms: 4 Sb by 0.34 Å inwards.", "It has no moment in this cell, where both spins share an odd number of electrons equally, though a lone vacancy would have at least one unpaired. The crystal's gap in r²SCAN+rVV10 is 0.58 eV, and the vacancy leaves 3.0 holes in the valence band or near it. Electrons or holes crowd the band of so small a cell, and an estimate of that, 0.25 eV, has been taken off the energy. Even so, the vacancy's energy can lie 0.5 eV from a lone one's.", "A learned potential (PET-OMat) gave DFT its first guess, and found no other low minimum by pushing the atoms around this vacancy. From the undistorted crystal, DFT reached the same energy. A further starting structure for DFT had a new bond between two of the vacancy's anions. That gave no clearly lower form."]}, "run_times": {"this_property": ["The learned potential PET-OMat, relaxations of a supercell with a vacancy (63 atoms, 1 defect position): 29 s on 16 vCPUs (AMD EPYC).", "r²SCAN+rVV10 relaxation in a fixed cell, 4 runs (2×2×2 k-mesh): from 29 s (64 atoms, 4 steps) to 95 s (63 atoms, 9 steps) on 16 vCPUs (AMD EPYC), summing to 3.5 min.", "r²SCAN+rVV10 single point, 6 runs (63 atoms): from 29 s (2×2×2 k-mesh) to 56 s (2×2×2 k-mesh, spin-polarised) on 16 vCPUs (AMD EPYC), summing to 4.4 min.", "r²SCAN+rVV10 single point, 4 runs: from 10 s (16 atoms, 32 k-points) to 2.3 min (63 atoms, 2×2×2 k-mesh, spin-polarised) on 4 vCPUs, summing to 5.1 min.", "Together these used 2.6 vCPU-hours.", "Its runs, timed or not, include those on the perfect crystal, but not any shared ones behind its element's energy."]}}